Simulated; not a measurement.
{"formula": "YbPd2Ge2", "space_group": "I4/mmm", "property": "optical response and colour of a metal", "method": {"name": "r²SCAN", "program": "dft", "known_error": "In our tests on 21 metals, its reflectance near 633 nm missed the measured one by 4 percentage points in the median, but by 19 to 28 in copper, TiN and AuAl₂, and in an earlier test by 38 in VN."}, "notes": ["The spectrum is that of independent particles, without local fields or spin–orbit coupling. The free electrons' damping isn't calculated, but taken as 0.1 eV. The transitions between bands are smeared by 0.1 eV, and their lifetimes, which would smooth peaks and dips, are left out.", "A reflectance is a flat surface's at normal incidence, and the colour is that of its mirror reflection in daylight. They and ε are means over polarisations. The film is free-standing and has that mean ε, and the sunlight is AM1.5G. The sphere is far smaller than the wavelength, and a value for a range is a mean over photon energy.", "Correlation, which makes the electrons of a narrow f band heavier, is left out, so the real plasma energies are probably lower. r²SCAN misplaces the f levels of Yb, so the transitions from or to them are unreliable.", "The lowest plasmon is taken as the first energy at which ε₁ rises through zero with an ε₂ under 2, or under 5 if that zero is sharp. The strongest peak of energy loss can lie far higher. Over 8 eV ε₁ often grazes zero, so the plasmon can be many eV wide, and another zero could have counted. Its energy hasn't been tested against measurement.", "The remaining notes are on the crystal's structure and ground state.", "r²SCAN binds trivalent Yb too weakly, by about 0.6 eV for each Yb atom beyond its usual error, and divalent YbCl₂ by 0.4, in our tests against measurement. It also puts Yb's filled 4f levels too high, which narrows the gap of a compound of divalent Yb or closes it."], "caution": "The crystal's structure or ground state is in some doubt; see the notes after the results.", "structure": {"cell": {"a": 4.245, "c": 10.173}, "sites": [["Yb", "2a", 0, 0, 0], ["Pd", "4d", 0, 0.5, 0.25], ["Ge", "4e", 0, 0, 0.3796]], "relaxed_in": "r²SCAN", "starting_structure": "a calculated one from the Materials Project"}, "values": {"unscreened_plasma_energy_of_free_electrons_eV": 4.6, "least_unscreened_plasma_energy_over_polarisations_eV": 4.54, "polarisation_of_plasmon_and_onset": "none, as they are those of the mean ε", "lowest_plasmon_eV": 14.84, "interband_onset_eV": null, "reflectance_percent": {"450 nm": 37, "550 nm": 54, "633 nm": 58, "650 nm": 60}, "permittivity_at_633_nm": {"ε1": -6.6, "ε2": 10}, "interband_ε2": {"0.5 eV": 81, "0.75 eV": 50, "1 eV": 39, "1.25 eV": 19, "1.5 eV": 15, "2 eV": 9.8, "3 eV": 7.7, "5 eV": 5.8}, "plasmonic_quality_−ε1/ε2_at_633_nm": 0.65, "colour_CIELAB": {"L*": 78, "a*": 2, "b*": 17, "C*": 17}, "sunlight_absorbed_by_an_opaque_piece_percent": 38, "daylight_through_a_10_nm_film_percent": 47, "width_of_hyperbolic_range_eV": 0.0, "absorption_of_a_small_sphere_in_water_um2_per_um3": {"400 to 700 nm": 28, "700 to 1350 nm": 6.0}, "mean_interband_ε2_from_800_to_2500_nm": 37}, "ground_state": {"method": "r²SCAN", "program": "dft", "energy_above_hull_meV_per_atom": 0, "magnetic_order": "none"}, "notes_on_the_results": {"notes": ["The free electrons' plasma energy is 4.60 eV (4.5 across c and 4.7 along c). The mean ε₁ first rises through zero at 2.58 eV, but with an ε₂ of 6.0 that is too damped to count as a plasmon. The lowest zero that is sharp, or has little loss, is the plasmon at 14.84 eV.", "Up to 8 eV, the mean ε₂ of the transitions between bands has a local peak of 9.0 at 4.3 eV. It is already over 1 at 0.3 eV, the lowest energy that is looked at, so no onset is given. A clear window, in which it stays under 1 just above the plasmon, is looked for only where the plasmon lies under 5 eV.", "At 633 nm, by axis, ε is −3.0 + 10i across c and −14 + 9.6i along c. Depending on the polarisation, it reflects 50% across c and 76% along c, a contrast of 26 points.", "The absorption of a small sphere of it in water has no strong, clear peak between 0.5 and 5 eV, but rises to 64 μm² per μm³ by 5 eV. The sphere's plasmon needs ε₁ near −3.5 and a small ε₂.", "From 2.40 eV to 3.28 eV, ε₁ is negative for one polarisation and positive for another, and that is the widest of several such stretches. But to count as hyperbolic it has to be larger in size than ε₂ in both, and no such range is 0.05 eV wide. Within that stretch it comes nearest at 2.72 eV, where ε is 3.3 + 7.8i across c and −2.6 + 4.7i along c.", "The remaining notes are on the crystal's structure and ground state.", "Spin–orbit coupling takes the ground state's density of states at the Fermi level from 0.83 to 1.36 per eV per atom. So large a change may come from a sharp peak, and is then unreliable."]}, "run_times": {"this_property": ["r²SCAN single point with independent-particle optics (5 atoms, 600 k-points, 43 empty bands): 3.9 min on 4 vCPUs (AMD EPYC)."]}}